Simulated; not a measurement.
{"film": "amorphous In–Ga–Zn oxide (In:Ga:Zn = 1:1:2)", "defect": "two H in an oxygen vacancy", "method": "Plane-wave PAW DFT in VASP 6.6.1, with the potentials In_d, Ga_d_GW, Zn, O and H, at 450 eV, in a periodic amorphous cell of about 72 metal atoms, made self-consistent at the one k-point (¼, ¼, ¼). Each run begins with a rough one in PBEsol, which in a charged cell gives a BRMIX warning, as it starts from neutral atoms. Every run is a single point at a structure that r²SCAN relaxed in our DFT code, in a cell that a learned potential had quenched. A defect's structure is a minimum from a search about one site. It needn't be the lowest there, nor its charge the stable one. The cell has one defect for about 100 O, and a uniform background cancels any charge. Its O are matched to the perfect film's by the least movement, which also names any vacant site, and a distance from the defect is from the nearest of that site and its H. r²SCAN and LAK are meta-GGAs, and HSE06 is a screened hybrid. A shift is a core electron's binding energy, as XPS sees it, less its element's mean in the perfect cell. An initial-state shift has no hole, and is that of the depth of r²SCAN's 1s level, for the metals too. A shift with the hole comes from the cost in total energy of taking an electron from one atom's O 1s, In 3d, Ga 2p or Zn 2p shell and out of the cell, while the valence electrons relax, without spin, and the atoms and the other core electrons are held. That cost less the 1s level's depth is set against its mean over eight O, or two atoms of that metal, drawn at random from the perfect cell, and the difference is added to the initial-state shift. A defect's cell is aligned with the perfect one on the levels of the half of the atoms that lie furthest from the defect. The atoms described are any hydroxyl's O, the nearest metal to any H on metal and, where electrons are trapped, the nearby metal or pair of metals whose spheres gain most s electrons in r²SCAN. Beside an H, those must also match the metals that hold the electrons in our DFT code. If that leaves no O or no metal, the most changed one is added, which is that within 4 Å whose 1s level the defect moves most, up or down. In, Ga and Zn count as bonded to O within 2.65, 2.35 and 2.5 Å, and to H within 2.45, 2.2 and 2.25, and H to O within 1.3.", "film's_making": "The film is modelled by 8 cubic, periodic and stoichiometric cells of 162 atoms, with no surface and no hydrogen of their own. A learned potential cooled each from a melt, at 30 K/ps from 1,900 to 700 K, at no pressure. Most compositions were cooled more slowly, but those like this one then tend to crystallise. r²SCAN relaxed the cells to zero pressure, though a cube keeps a shear stress of about 1 GPa, and aged them: it put a vacancy (neutral, and +2) or a proton at each O, or a hydride beside each metal atom, relaxed, undid that and relaxed again, and kept any form that was over 0.04 eV lower with no O–O or metal–metal bond. A wider search can still find lower ones. A sputtered or ALD film isn't made so, and its structure may differ.", "known_errors": "An initial-state shift can have the wrong sign beside a defect: in our first 450 or so defects, r²SCAN's hole added 0.4 to 1.0 eV at a hydroxyl, and took 0.3 to 1.0 eV from a metal with trapped electrons, 0.2 ± 0.1 from a hydride's metal and 0.1 ± 0.2 from an O beside a vacancy. Beside a charged defect that was alone, with no free carriers, the shifts would be roughly 0.2 eV higher for each positive charge and lower for each negative one, which can be 100% of them, and that isn't added. The few drawn atoms leave the zero of the shifts with a hole unsure by about 0.04 eV, or 8% of a shift of 0.5 eV. In five defects' cells, a cutoff of 600 eV or four k-points moved r²SCAN's shifts by at most 0.01 eV, or 2% of their mean size. Between gases, such shifts were within about 5% of those of PySCF with all electrons, though each metal had only two or three gases. No larger cell was tried, and no second code has repeated a film.", "lab_check": "Against hydroxyls' measured O 1s shifts in eight crystalline hydroxides and oxyhydroxides, r²SCAN's were 14% (0.16 eV) off on average, mostly too small, which passes our bar of 25%. LAK's and HSE06's were 12% off. In amorphous InGaZnO₄, ZnGa₂O₄ and ZnAl₂O₄, seven separations of O 1s from a metal's line, less the same in that metal's own oxide, were 92% (0.23 eV) off in r²SCAN, which misses that bar, though the sources themselves scatter by 0.1 to 0.3 eV. The shifts of metal–metal bonds in GaSe and InSe had the right sign and were 33% too small, but are too few for a test. No shift at a vacancy or a hydride was checked.", "series": "XPS shifts: pairs of H in oxygen vacancies in amorphous In–Ga–Zn oxide (In:Ga:Zn = 1:1:2)", "cell": {"name": "cell 4, site 136", "atoms_with_no_defect": "In18 Ga18 Zn36 O90", "side_Å": 12.73, "film's_density_g/cm³": 5.67}, "charge": "0", "hydrogen_is": "two H on metals", "metals_about_the_vacant_site_in_the_perfect_film": "InGaZn2", "atoms_within_4_Å_of_the_defect_or_described_below,_by_their_numbers_in_this_cell,_xyz_in_Å": "the vacant site: -0.03 0.10 0.69; H 161: 0.00 0.00 0.00; H 162: 0.68 0.48 -2.68; Ga 23: 0.30 -0.68 -3.68; In 9: -0.57 1.67 -0.33; Zn 46: 1.38 -0.73 -1.11; O 105: 0.58 2.62 -1.70; Zn 59: -1.21 -1.72 1.62; O 118: 0.37 -1.39 2.53; O 80: 0.84 -2.09 -2.41; Ga 35: 0.80 0.20 3.25; O 113: 2.72 0.61 -0.90; O 112: 1.00 1.57 -5.23; O 88: -1.39 -0.53 -4.33; O 144: 2.29 -1.82 0.35; Ga 24: 2.37 2.40 -1.22; O 132: 1.59 -1.23 -4.93; O 75: -2.52 1.40 -0.94; O 137: -2.87 -0.93 0.94; O 160: -0.57 3.21 1.04; O 101: 2.45 0.69 2.63; O 106: -0.45 1.50 3.58; Zn 64: -1.99 1.33 -4.50; O 100: -1.16 -3.14 0.16; Zn 43: 1.99 3.09 -4.36; Zn 48: 1.47 -2.80 1.76; Ga 28: -3.50 0.71 0.50; Zn 62: -0.16 4.01 -2.80; In 2: 3.61 -0.22 0.97; O 86: 3.20 3.15 -2.67; In 16: 2.73 0.40 -5.81; Zn 45: 0.18 -3.59 -1.31; Zn 42: 2.12 -2.91 -3.84; O 92: -1.55 3.26 -4.27", "about_this_form": ["The film doesn't go back once this defect is undone, so its changes include a lasting rearrangement."], "atoms": [{"line": "O 1s of atom 118", "is": "the most changed O within 4 Å", "neighbours_(and_how_many_O_each_metal_has)": "Ga at 1.79 Å (4 O), Zn at 1.86 Å (4 O), Zn at 1.95 Å (3 O)", "from_the_defect_Å": 2.41, "in_the_perfect_film": "Ga at 1.91 Å (4 O), Zn at 2.04 Å (3 O), Zn at 2.05 Å (5 O), In at 2.15 Å (4 O)", "moved_from_there_Å": 0.37, "initial-state_shift_in_r²SCAN_eV": 0.14, "of_which_the_change_from_the_perfect_film_eV": -0.66, "shift_with_the_hole_eV": {"r²SCAN": 0.25, "LAK": 0.25, "HSE06": 0.26}}, {"line": "In 3d of atom 9", "is": "the nearest metal to an H on metal", "neighbours": "O at 2.02, 2.06 and 2.06 Å; H at 1.79 Å; nearest metal Ga at 3.16 Å", "from_the_defect_Å": 1.79, "in_the_perfect_film": "O at 2.03, 2.03, 2.04 and 2.09 Å; nearest metal Zn at 3.16 Å", "moved_from_there_Å": 0.19, "initial-state_shift_in_r²SCAN_eV": 0.75, "of_which_the_change_from_the_perfect_film_eV": 0.28, "shift_with_the_hole_eV": {"r²SCAN": 0.59, "LAK": 0.54, "HSE06": 0.67}}, {"line": "Ga 2p of atom 23", "is": "the nearest metal to an H on metal", "neighbours": "O at 1.81, 1.88 and 1.96 Å; H at 1.57 Å; nearest metal Zn at 2.79 Å", "from_the_defect_Å": 1.57, "in_the_perfect_film": "O at 1.82, 1.82, 1.83 and 1.90 Å; nearest metal In at 2.90 Å", "moved_from_there_Å": 0.81, "initial-state_shift_in_r²SCAN_eV": 0.22, "of_which_the_change_from_the_perfect_film_eV": 0.59, "shift_with_the_hole_eV": {"r²SCAN": 0.05, "LAK": 0.04, "HSE06": 0.04}}], "other_atoms_within_4_Å": {"columns": "the atom (and its neighbours), its distance from the defect in Å, its initial-state shift in r²SCAN, and the change in that from the perfect film, in eV", "rows": ["Zn 46 (3 O and 2 H, was 4 O) 1.91 0.91 0.74", "O 105 (InGaZn) 2.36 0.03 -0.33", "Zn 59 (4 O, was 5 O) 2.36 0.14 -0.07", "O 80 (GaZn3, was GaZn2) 2.58 0.34 0.42", "Ga 35 (4 O) 2.70 0.10 -0.27", "O 113 (InGaZn) 2.72 -0.17 0.08", "O 112 (In2Zn, was In2Zn2) 2.80 -0.27 -0.11", "O 88 (InGaZn) 2.83 -0.14 0.23", "O 144 (In2Zn2) 2.94 0.51 0.01", "Ga 24 (4 O) 2.95 -0.34 -0.03", "O 132 (In2GaZn, was InGaZn) 2.96 0.25 0.47", "O 75 (InGa2) 3.03 0.73 -0.04", "O 137 (In2GaZn) 3.03 0.41 0.12", "O 160 (In2Zn2) 3.17 0.45 0.00", "O 101 (InGaZn2) 3.21 0.07 -0.06", "O 106 (In2Ga) 3.24 0.02 -0.08", "Zn 64 (4 O) 3.34 0.33 0.13", "O 100 (InZn3) 3.35 0.21 0.06", "Zn 43 (4 O) 3.38 -0.04 -0.04", "Zn 48 (3 O) 3.44 0.57 -0.29", "Ga 28 (4 O) 3.53 0.62 0.04", "Zn 62 (4 O) 3.64 -0.21 -0.13", "In 2 (6 O) 3.66 -0.17 0.07", "O 86 (GaZn3) 3.68 -0.16 0.01", "In 16 (6 O) 3.74 0.06 0.03", "Zn 45 (4 O) 3.83 -0.16 0.17", "Zn 42 (4 O, was 3 O) 3.86 0.29 -0.44", "O 92 (In2Zn2) 3.91 0.10 0.06"]}, "initial-state_shifts_in_r²SCAN_of_the_cell's_89_O": {"mean_change_from_the_perfect_film_of_the_16_within_4_Å_eV": 0.01, "greatest_eV": {"here": 0.73, "at_the_same_sites_in_the_perfect_film": 0.8}, "number_over_+0.8_eV": {"here": 0, "at_the_same_sites_in_the_perfect_film": 0}}, "mean_seconds_for_one_hole_on_16_vCPUs,_with_the_last_two_starting_from_r²SCAN's_orbitals": {"the start in PBEsol": 178, "r²SCAN": 334, "LAK": 388, "HSE06": 2351}, "run_times": ["r²SCAN ground state, with core levels and field gradients, in VASP, 2 runs (162 to 163 atoms): 426 to 636 s each on 16 vCPUs (Intel Xeon).", "single points with a core hole in r²SCAN, then LAK, then HSE06, in VASP, 3 runs (163 atoms): 2,783 to 3,500 s each on 16 vCPUs (AMD EPYC).", "LAK ground state, with core levels and field gradients, in VASP (163 atoms): 725 s on 16 vCPUs (AMD EPYC).", "HSE06 ground state, with core levels and field gradients, in VASP (163 atoms): 2,986 s on 16 vCPUs (AMD EPYC)."]}